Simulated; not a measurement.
{"formula": "BiNb3O9", "space_group": "P2_1/m", "property": "large polarons", "method": {"name": "r²SCAN, by Fröhlich's model and Feynman's solution of it, from the band masses, the Born charges and the vibrations at Γ", "program": "dft", "known_error": "In our tests on six simple semiconductors and halides, the electrons' coupling lay within 20% of the value that follows from measurements in five (listed by Devreese, arXiv:cond-mat/0004497) and was half of it in CuCl (whose measured phonon we took from memory), and holes, edges of d or f bands and compounds of Pb, Bi or Po weren't tested."}, "notes": ["The values leave out spin–orbit coupling."], "caution": "Some of these results are doubtful; see the notes after them.", "structure": {"cell": {"a": 5.379, "b": 7.533, "c": 8.259, "beta": 92.17}, "sites": [["Bi", "2e", 0.0384, 0.25, 0.4396], ["Nb", "2a", 0, 0, 0], ["Nb", "4f", 0.4756, 0.0073, 0.701], ["O", "2e", 0.0887, 0.25, 0.9833], ["O", "2e", 0.3471, 0.25, 0.6593], ["O", "2e", 0.4348, 0.25, 0.3108], ["O", "4f", 0.1556, 0.5569, 0.7885], ["O", "4f", 0.2651, 0.5386, 0.4662], ["O", "4f", 0.3201, 0.552, 0.1214]], "relaxed_in": "r²SCAN", "starting_structure": "a calculated one from the Alexandria database"}, "values": {"electron_frohlich_coupling": null, "electron_polaron_binding_meV": null, "electron_polaron_mass_m_e": null, "hole_frohlich_coupling": null, "hole_polaron_binding_meV": null, "hole_polaron_mass_m_e": null, "mean_longitudinal_polar_phonon_meV": null}, "ground_state": {"method": "r²SCAN", "program": "dft", "energy_above_hull_meV_per_atom": 13, "magnetic_order": "none"}, "notes_on_the_results": {"notes": ["A vibration at Γ is imaginary, at 220i cm⁻¹, so the crystal would distort. That vibration's kinetic energy is 57% Nb and 43% O. The model can't be solved with that vibration. ε∞, which doesn't depend on the vibrations, is 6.30.", "The remaining notes are on the crystal's structure and ground state.", "Without spin–orbit coupling, a wide gap in r²SCAN of an oxide of Bi is typically within about 10% of the measured edge of absorption."]}, "run_times": {"this_property": ["r²SCAN DFPT Γ-point phonons, permittivity and Born charges with their ground state (26 atoms, 48 k-points, further k-points of its own for the field's response): 95 s on 16 vCPUs (AMD EPYC).", "r²SCAN single point with band energies, 3 runs (26 atoms, 24 k-points): from 8 s (bands at 20 k-points) to 25 s (bands at 105 k-points) on 16 vCPUs (AMD EPYC), summing to 55 s.", "r²SCAN single point with band energies, 4 runs (26 atoms, 24 k-points): from 14 s (bands at 5 k-points) to 19 s (bands at 10 k-points) on 4 vCPUs (AMD EPYC), summing to 64 s.", "Together these used 44 vCPU-minutes."]}}